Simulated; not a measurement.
{"formula": "CdIn4As4S", "space_group": "R3m", "property": "surface energy and band edges", "of": {"face": "(1 0 -1 1)", "terminations": ["Cd, with As at 0.18 Å beneath it as cut", "As, with In at 0.19 Å and S at 0.74 Å beneath it as cut"]}, "method": {"name": "r²SCAN+rVV10 on a slab", "program": "dft"}, "notes": ["The cut breaks 6.7 In–As (2.61 to 2.62 Å) and 2.7 Cd–S (2.62 Å) bonds per nm², for the two new faces together.", "The slab's two sides differ, so its energy and stress are their means, and any pair of numbers is in the order of the terminations.", "The slab is bare and stoichiometric. A learned potential (PET-OMat) chose its cut."], "caution": "Some of these results are doubtful; see the notes after them.", "values": {"mean_surface_energy_J_per_m2": null, "ionisation_energy_eV": null, "electron_affinity_eV": null}, "structure": {"cell": {"a": 4.275, "c": 52.262}, "sites": [["Cd", "3a", 0, 0, 0], ["In", "3a", 0, 0, 0.1996], ["In", "3a", 0, 0, 0.3983], ["In", "3a", 0, 0, 0.6003], ["In", "3a", 0, 0, 0.7988], ["As", "3a", 0, 0, 0.1489], ["As", "3a", 0, 0, 0.5496], ["As", "3a", 0, 0, 0.7481], ["As", "3a", 0, 0, 0.9504], ["S", "3a", 0, 0, 0.3504]], "relaxed_in": "r²SCAN+rVV10", "starting_structure": "a calculated one from the Materials Project", "slab": {"atoms": 100, "thickness_A": 18.5, "surface_cell": {"a": 8.55, "b": 17.59, "gamma": 97.0}}}, "ground_state": {"method": "r²SCAN+rVV10", "program": "dft", "energy_above_hull_meV_per_atom": 13, "magnetic_order": "none"}, "notes_on_the_results": {"notes": ["As cut, the slab seems to have an electric field inside, from a polar cut or from charge that passes between its sides, and it wasn't relaxed. Another termination of this face needn't have one. Such a field tilts a slab's levels, and makes its energy depend on its thickness. So its figures are unreliable, and none is given as a value.", "The remaining notes are on the crystal's structure and ground state.", "In r²SCAN+rVV10, a gap as narrow as this crystal's is often half the real one, or less."], "on_the_method": {"known_error": "None applies, since it gives no value."}}, "run_times": {"this_property": ["The learned potential PET-OMat, first guess at the structure, which DFT may not use (10 atoms): 10 s on 4 vCPUs (AMD EPYC).", "The learned potential PET-OMat, screening and relaxations of candidate slabs, 4 runs (at most 128 atoms): from 32 s (1 face) to 3.7 min (14 faces) on 16 vCPUs (Intel Xeon), summing to 6.8 min.", "r²SCAN+rVV10 relaxation in a fixed cell, 4 runs (6 k-points, cell with vacuum): from 83 s (50 atoms, 4 steps) to 3.4 min (80 atoms, 6 steps) on 16 vCPUs (AMD EPYC), summing to 8.9 min.", "r²SCAN+rVV10 single point, 24 runs: from 19 s (10 atoms, 112 k-points) to 11 min (100 atoms, 28 k-points, cell with vacuum) on 16 vCPUs (AMD EPYC), summing to 89 min.", "r²SCAN+rVV10 single point (10 atoms, 128 k-points): 36 s on 4 vCPUs (AMD EPYC).", "r²SCAN+rVV10 single point with band energies, 2 runs (80 atoms, cell with vacuum): 4.7 min (7 k-points, bands at 15 k-points) and 5.5 min (8 k-points, bands at 17 k-points) on 16 vCPUs (AMD EPYC).", "r²SCAN+rVV10 single point with band energies, 2 runs (10 atoms, bands at 1 k-point): 11 s (64 k-points) and 13 s (100 k-points) on 4 vCPUs (AMD EPYC).", "HSE06 single point (10 atoms, 64 k-points): 31 s on 16 vCPUs (AMD EPYC).", "HSE06 single point with band energies (10 atoms, 64 k-points, bands at 3 k-points): 47 s on 16 vCPUs (AMD EPYC).", "HSE06 single point (50 atoms, 3 k-points, cell with vacuum): 27 min on 16 vCPUs (AMD EPYC).", "HSE06 single point (50 atoms, 4 k-points, cell with vacuum): 35 min on 32 vCPUs (AMD EPYC).", "Together these used 57 vCPU-hours.", "These runs were for 8 cuts of its faces together."]}}